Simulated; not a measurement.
{"formula": "TiV3Mo4", "space_group": "P4/mmm", "property": "plasma frequency and Fermi velocity", "method": {"name": "r²SCAN", "program": "The DFT code and BoltzTraP2 26.3.1", "known_error": "In our tests on 28 metals, its plasma frequencies missed the measured ones by 13% in the median and were mostly too high, most of all in the magnets Fe and FeSn, at 1.7 and 2.6 times the measured."}, "notes": ["BoltzTraP2 interpolated the bands from 432 irreducible k-points. The sums over the Fermi surface are at 300 K, without spin–orbit coupling. The plasma frequency is Drude's, unscreened. All electrons are taken to have one mean free path λ, which isn't calculated. Correlations that make electrons heavier are left out."], "structure": {"cell": {"a": 4.347, "c": 6.18}, "sites": [["Ti", "1a", 0, 0, 0], ["V", "1b", 0, 0, 0.5], ["V", "1c", 0.5, 0.5, 0], ["V", "1d", 0.5, 0.5, 0.5], ["Mo", "4i", 0, 0.5, 0.2546]], "relaxed_in": "r²SCAN", "starting_structure": "a calculated one from the Alexandria database"}, "values": {"plasma_frequency_eV": 7.34, "rms_fermi_velocity_1e5_m_per_s": 5.3, "resistivity_times_mean_free_path_1e-16_ohm_m2": 5.63, "lowest_plasma_frequency_eV": 7.24, "highest_plasma_frequency_eV": 7.54, "resistivity_times_mean_free_path_along_best_axis_1e-16_ohm_m2": 5.49, "resistivity_times_mean_free_path_along_worst_axis_1e-16_ohm_m2": 5.7}, "ground_state": {"method": "r²SCAN", "program": "dft", "energy_above_hull_meV_per_atom": 40, "magnetic_order": "none"}, "notes_on_the_results": {"notes": ["The plasma frequency is 7.24 eV in the ab plane and 7.54 along c, with a root mean square of 7.34. On their own k-mesh, these sums have 1.07 states per eV and atom at the Fermi level.", "The resistivity times λ is 5.70 × 10⁻¹⁶ Ω m² in the ab plane and 5.49 along c, with a harmonic mean of 5.63."]}, "run_times": {"this_property": ["r²SCAN single point with band energies, 2 runs (8 atoms, 392 k-points): 15 s (bands at 75 k-points) and 15 s (bands at 168 k-points) on 4 vCPUs.", "r²SCAN single point with band energies, 3 runs (8 atoms, 392 k-points): from 9 s (bands at 432 k-points) to 12 s (bands at 320 k-points) on 16 vCPUs (AMD EPYC), summing to 33 s.", "BoltzTraP2, band interpolation and Boltzmann transport, 3 runs (8 atoms, 10 bands): from 8 s (168 irreducible k-points) to 12 s (432 irreducible k-points) on 4 vCPUs (AMD EPYC), summing to 29 s.", "Together these used 13 vCPU-minutes."]}}